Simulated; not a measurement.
{"formula": "Nd2HgO4", "space_group": "C2/m", "property": "lattice thermal conductivity", "of": {"temperature_K": 300}, "method": {"name": "the phonons' Boltzmann equation with three-phonon, four-phonon and isotope scattering, and wave-like tunnelling between branches, on forces from r²SCAN", "program": "Our DFT code, phono3py 4.13 and FourPhonon 1.3, with our own scripts for the force constants", "known_error": "In our test of r²SCAN near 300 K on 44 crystals that are bonded in three dimensions, it lay typically 13% above single crystals' measured values and 50% above polycrystals', and one in ten was off by a factor of 2."}, "notes": ["The crystal is taken as perfectly ordered, and any mixing of its elements on one kind of site, as in a solid solution, would usually lower the conductivity, and greatly if their masses differ widely.", "The conductivity is a mean over directions, for the perfect lattice as it is at 0 K, whether or not that survives to this temperature.", "The force constants were fitted to the forces in 100 randomly displaced supercells, with Born charges found by perturbation theory in our DFT code with r²SCAN.", "The strongest bonds set the cubic forces' share, which says little of a loosely held atom.", "The carriers' medians are weighted by the heat that each mode carries, and that of the free path needn't be the product of the other two. These medians follow whichever modes still carry the heat, so more scattering can raise them.", "Branches are counted from the lowest at each wavevector.", "The phonons' mesh has 450 wavevectors, and a listed mode's share of the heat is that of all its equivalent wavevectors together. The modes nearest Γ also stand for the longer waves that the mesh misses, so their shares, and those of the lowest frequencies, depend on the mesh.", "Tunnelling between branches is in the conductivity, and is left out of the shares of the heat and of the medians.", "The 4f levels of Nd, which scatter phonons and hold heat in a real crystal, are left out.", "An element's sites are numbered in the order in which the structure lists them.", "Wavevectors q are in the reciprocal axes of the conventional cell.", "Our tests of these vibrations against measurement had no crystal with a partly filled 4f shell in the core.", "The values leave out spin–orbit coupling.", "The remaining notes are on the crystal's structure and ground state.", "Nd is calculated as trivalent, with its 4f electrons held in the core, so their moment and levels are left out. Its PAW file is pslibrary's, regenerated with an added f projector that was set by agreement with VASP.", "The gap in r²SCAN is usually too narrow, but the 4f levels that are left out, above all Pr's and Tb's, can really lie inside a wide gap, and make the real one narrower still.", "The ground state's values with spin–orbit coupling are our DFT code's without it, plus the changes that VASP finds in r²SCAN, since our DFT code can't add it with our PAW files that hold 4f electrons in the core."], "structure": {"cell": {"a": 13.905, "b": 3.819, "c": 10.279, "beta": 121.03}, "sites": [["Nd", "4i", 0.1198, 0, 0.4588], ["Nd", "4i", 0.3406, 0, 0.2007], ["Hg", "4i", 0.3852, 0, 0.8388], ["O", "4i", 0.0805, 0, 0.6541], ["O", "4i", 0.2706, 0, 0.3883], ["O", "4i", 0.2974, 0, 0.9417], ["O", "4i", 0.4632, 0, 0.7231]], "relaxed_in": "r²SCAN", "starting_structure": "a calculated one from the Materials Project"}, "values": {"conductivity_W_per_m_K": 5.9, "conductivity_by_axis_W_per_m_K": {"a": 6.5, "b": 6.0, "c": 6.5}, "principal_conductivities_W_per_m_K": [4.6, 6.0, 7.1], "isotopically_pure_conductivity_W_per_m_K": 5.9, "conductivity_in_100_nm_grains_W_per_m_K": 3.3, "conductivity_by_axis_within_one_100_nm_grain_W_per_m_K": {"a": 3.6, "b": 3.5, "c": 3.4}, "frequency_below_which_heat_is_carried_in_100_nm_grains_cm-1": {"50%": 58, "90%": 156}, "percent_of_heat_by_the_lowest_three_branches_in_100_nm_grains": 49, "lattice_thermal_diffusivity_mm2_per_s": 2.8, "isochoric_heat_capacity_MJ_per_m3_K": 2.08, "heat_carriers": {"median_free_path_nm": 79, "median_speed_km_per_s": 2.2, "median_lifetime_ps": 33, "percent_of_heat_capacity_that_carries_half_the_heat": 0.62}, "frequency_below_which_heat_is_carried_cm-1": {"50%": 40, "90%": 121}, "percent_of_heat_by_frequency_cm-1": {"0 to 20": 12, "20 to 40": 38, "40 to 60": 21, "60 to 80": 8, "80 to 100": 6, "100 to 120": 5, "120 to 140": 3, "140 to 160": 2, "160 to 180": 1, "over 180": 4}, "percent_of_heat_by_branch": {"1": 23, "2": 30, "3": 17, "4": 4, "5": 4, "6": 2, "7 to 42": 20}, "modes_that_carry_the_most_heat": [{"branch": 3, "at": "q = (0, 1/15, 0)", "equivalent_wavevectors": 2, "frequency_cm-1": 26, "speed_km_per_s": 4.1, "lifetime_ps": 130, "percent_of_heat": 4.0}, {"branch": 2, "at": "q = (0, 1/15, 0)", "equivalent_wavevectors": 2, "frequency_cm-1": 14, "speed_km_per_s": 2.5, "lifetime_ps": 300, "percent_of_heat": 3.4}, {"branch": 2, "at": "q = (0, 1/15, 1/5)", "equivalent_wavevectors": 4, "frequency_cm-1": 24, "speed_km_per_s": 2.5, "lifetime_ps": 120, "percent_of_heat": 3.3}, {"branch": 2, "at": "q = (1/3, 0, −1/5)", "equivalent_wavevectors": 2, "frequency_cm-1": 22, "speed_km_per_s": 2.6, "lifetime_ps": 160, "percent_of_heat": 3.2}, {"branch": 2, "at": "q = (1/3, 1/15, 0)", "equivalent_wavevectors": 4, "frequency_cm-1": 28, "speed_km_per_s": 2.5, "lifetime_ps": 90, "percent_of_heat": 2.6}, {"branch": 3, "at": "q = (0, 1/15, 1/5)", "equivalent_wavevectors": 4, "frequency_cm-1": 40, "speed_km_per_s": 3.9, "lifetime_ps": 38, "percent_of_heat": 2.4}, {"branch": 2, "at": "q = (0, 0, 1/5)", "equivalent_wavevectors": 2, "frequency_cm-1": 19, "speed_km_per_s": 2.6, "lifetime_ps": 120, "percent_of_heat": 2.2}, {"branch": 1, "at": "q = (0, 1/15, 0)", "equivalent_wavevectors": 2, "frequency_cm-1": 11, "speed_km_per_s": 2.0, "lifetime_ps": 290, "percent_of_heat": 2.2}], "heat_capacity_weighted_anharmonic_linewidth_percent_of_frequency": 2.2, "cubic_forces_at_classical_thermal_displacements_percent_of_harmonic": 17, "four_phonon_percent_of_heat_carrying_phonons_scattering": 5, "tunnelling_percent_of_conductivity": 4}, "ground_state": {"method": "r²SCAN", "program": "our DFT code", "energy_above_hull_meV_per_atom": 0, "magnetic_order_without_4f_moments": "none"}, "notes_on_the_results": {"notes": ["The direction of the lowest principal value lies 29° from the normal to a and b.", "The conductivity would be 5% higher without four-phonon scattering, and unchanged in the relaxation-time approximation.", "Our own correction for the longest sound waves, which phono3py's mesh samples poorly, gives 16% of the conductivity.", "The grains' walls are taken to scatter every phonon. The conductivity in grains includes 0.27 W/(m K) of tunnelling, which was calculated again with the walls' scattering added to the modes' widths. The values by axis within one grain include tunnelling.", "Tunnelling isn't calculated again for the mean values without four-phonon scattering and with one isotope of each element, but is held at 0.26 W/(m K).", "By the fitted force constants, the lowest optical mode at Γ is 55 cm⁻¹, moving the atoms mostly along b, with 90% of its kinetic energy on Hg; and the lowest mode of the waves that double the cell, at q = (0, 0, 1/2), is 31 cm⁻¹, moving the atoms mostly along b, with 54% of its kinetic energy on Nd (33% on Nd1 and 21% on Nd2), 35% on Hg and 11% on O. Under 40 cm⁻¹ the fit can be off by tens of cm⁻¹, and can hide a weak instability. A mode can be low because its atoms are heavy, so these shares needn't show which atom is held most loosely.", "A separate calculation of its harmonic spectrum, by frozen waves, found no imaginary mode at its own wavevectors."]}, "run_times": {"this_property": ["Drawing of randomly displaced supercells: 1 s on 4 vCPUs (AMD EPYC).", "Our DFT code, r²SCAN single point, 56 runs: from 7 s (70 atoms, 4 k-points) to 24 s (70 atoms, 6 k-points) on 16 vCPUs (AMD EPYC), summing to 13 min.", "Our DFT code, r²SCAN single point, 48 runs: from 21 s (70 atoms, 2 k-points) to 33 s (42 atoms, 8 k-points) on 4 vCPUs (AMD EPYC), summing to 22 min.", "Our DFT code, r²SCAN DFPT permittivity and Born charges with their ground state (14 atoms, 81 k-points, 160-point k-mesh for the field's response in a reduced basis): 2.8 min on 16 vCPUs (AMD EPYC).", "phono3py and FourPhonon, phonon Boltzmann transport with three-phonon scattering and randomly sampled four-phonon processes, after a fit of force constants to given forces (14 atoms, 450 three-phonon q-points): 5.1 min on 16 vCPUs (AMD EPYC).", "Together these used 7.0 vCPU-hours."]}}